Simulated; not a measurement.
{"formula": "CsSrBiBr6", "space_group": "P312", "property": "effective masses", "method": {"name": "r²SCAN+rVV10 without spin–orbit coupling or phonons, as the bare bands' conductivity masses, averaged over each edge's carriers at 300 K", "program": "The DFT code and BoltzTraP2 26.3.1"}, "notes": ["A carrier's mass is the harmonic mean over directions.", "The distance to the next band is the least at one k-point, among the states within 0.1 eV of the edge.", "A density-of-states mass gives the effective density of states at 300 K, and can lie under the conductivity mass where a band isn't parabolic.", "Spin–orbit coupling on its heavy atoms can change the masses markedly.", "Coordinates of k are in the reciprocal axes of the conventional cell.", "The remaining notes are on the crystal's structure and ground state.", "Without spin–orbit coupling, the gap in r²SCAN+rVV10 of a compound of Pb, Bi or Po can be far wider than the real one, as it is in PbTe and Bi₂Te₃.", "With spin–orbit coupling a gap in r²SCAN+rVV10 is usually too narrow, so it needn't be nearer the real one than the gap without."], "caution": "Some of these results are doubtful; see the notes after them.", "structure": {"cell": {"a": 7.73, "c": 7.378}, "sites": [["Cs", "1a", 0, 0, 0], ["Sr", "1d", "1/3", "2/3", 0.5], ["Bi", "1f", "2/3", "1/3", 0.5], ["Br", "6l", 0.3896, 0.0161, 0.7309]], "relaxed_in": "r²SCAN+rVV10", "starting_structure": "a calculated one from the Alexandria database"}, "values": {"electron_mass_mₑ": 1.0, "electron_masses_by_direction_mₑ": {"in the ab plane": 1.2, "along c": 0.82}, "electron_density_of_states_mass_mₑ": 1.5, "effective_density_of_conduction_states_at_300_K_per_cm3": 4.8e+19, "conduction_bottom_at": "near k = (0.33, 0.33, 0.23)", "distance_to_the_next_conduction_band_eV": 0.33, "hole_mass_mₑ": 9.9, "hole_masses_by_direction_mₑ": {"in the ab plane": 10, "along c": 9.4}, "hole_density_of_states_mass_mₑ": 8.7, "effective_density_of_valence_states_at_300_K_per_cm3": 6.4e+20, "valence_top_at": "near k = (0.33, 0.33, 0.44)", "distance_to_the_next_valence_band_eV": 0.31}, "ground_state": {"method": "r²SCAN+rVV10", "program": "dft", "energy_above_hull_meV_per_atom": 56, "magnetic_order": "none"}, "notes_on_the_results": {"on_the_method": {"known_error": "We have no test on bands as narrow as its holes', whose masses depend strongly on the functional, and whose real carriers often hop as small polarons."}}, "run_times": {"this_property": ["r²SCAN+rVV10 single point with band energies, 2 runs (9 atoms, 3×3×3 k-mesh): 7 s (bands at 1 k-point) and 17 s (bands at 24 k-points) on 4 vCPUs (AMD EPYC).", "r²SCAN+rVV10 single point with band energies, 4 runs (9 atoms, 3×3×3 k-mesh): from 11 s (bands at 146 k-points) to 23 s (bands at 320 k-points) on 16 vCPUs (AMD EPYC), summing to 64 s.", "BoltzTraP2, band interpolation and Boltzmann transport (9 atoms, 6 bands, 285 irreducible k-points): 4 s on 4 vCPUs (AMD EPYC).", "Together these used 19 vCPU-minutes."]}}